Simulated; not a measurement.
{"formula": "LiSrTa2O6(OH)", "space_group": "Ama2", "property": "second-order optical susceptibility", "method": {"name": "r²SCAN perturbation theory to third order, for the electrons at low frequency with the ions held", "program": "The DFT code, with our own scripts for the figures over directions", "known_error": "In our tests on 17 crystals with gaps over 1.5 eV in r²SCAN, a main entry was typically 15% from the one measured with infrared light and at worst 3 times it, in NaNO₂, and small entries were far rougher."}, "notes": ["The response has local fields but no excitons, and keeps r²SCAN's own gap, which is about 2.9 eV on its k-mesh, though a mesh can miss the band edges.", "d is half of χ⁽²⁾, in Voigt's notation with x, y and z along a, b and c. Symmetry, and Kleinman's at low frequency, gives the entries that aren't listed, and all change sign in the inverted crystal.", "A powder's d is Kurtz and Perry's root mean square over orientations, which ignores phase matching. The largest d is a size, without its sign.", "Miller's ratio is the powder's d over the cube of the mean linear susceptibility.", "The groups that contain hydrogen are held in one orientation here. In a real crystal such groups often turn or are disordered, which can average their share of the effect away.", "The values leave out spin–orbit coupling.", "The remaining notes are on the crystal's structure and ground state.", "The gap in r²SCAN is typically 20 to 30% too narrow, by our tests."], "caution": "Some of these results are doubtful; see the notes after them.", "structure": {"cell": {"a": 5.562, "b": 5.531, "c": 18.736}, "sites": [["Li", "4a", 0, 0, 0], ["Sr", "4b", 0.25, 0.2483, 0.2437], ["Ta", "4b", 0.25, 0.2489, 0.6316], ["Ta", "4b", 0.25, 0.2478, 0.8587], ["O", "4a", 0, 0, 0.1239], ["O", "4a", 0, 0, 0.346], ["O", "4a", 0, 0, 0.6433], ["O", "4a", 0, 0, 0.8323], ["O", "4b", 0.25, 0.2054, 0.9539], ["O", "4b", 0.25, 0.2311, 0.5242], ["O", "4b", 0.25, 0.2863, 0.7351], ["H", "4b", 0.25, 0.0777, 0.4992]], "relaxed_in": "r²SCAN", "starting_structure": "a calculated one from the Materials Cloud three-dimensional crystals database, as copied in the data set Massive Atomic Diversity"}, "values": {"powder_d_pm_per_V": 3.61, "largest_d_with_pump_and_harmonic_polarised_alike_pm_per_V": 4.5, "light_polarised_for_that_d": "at θ = 46° from z and φ = 90° from x", "d_pm_per_V": {"d32": -3.21, "d33": -3.09, "d31": -2.9}, "refractive_indices_for_light_polarised": {"along a": 2.057, "along b": 2.059, "along c": 1.912}, "miller_ratio_pm_per_V": 0.128}, "ground_state": {"method": "r²SCAN", "program": "dft", "energy_above_hull_meV_per_atom": 19, "magnetic_order": "none"}, "notes_on_the_results": {"notes": ["A vibration at Γ is imaginary, at 50i cm⁻¹, so in r²SCAN the crystal would distort, unless zero-point motion or heat holds it. The values are for the structure as it stands."]}, "run_times": {"this_property": ["r²SCAN DFPT Raman tensors and χ⁽²⁾ with their ground state (24 atoms, 4×4×4 k-mesh, 5×5×5 k-mesh for the density and further k-points of its own for the field's response): 4.0 min on 16 vCPUs (AMD EPYC)."]}}